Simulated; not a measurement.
{"formula": "Na3Sc2PaSe6", "space_group": "C2/m", "property": "band gap", "method": {"name": "HSE06, without phonons or spin–orbit coupling", "program": "dft", "known_error": "In our tests HSE06 left no gap in two magnets that are measured to have one of about 1 eV or more."}, "notes": ["The calculation keeps the crystal's symmetry, so it could miss a gap that needs orbitals or charges to order, or atoms to pair.", "The remaining notes are on the crystal's structure and ground state.", "Few compounds of Pa have been made, so a missing competing phase is likelier than usual.", "A partly filled 5f shell has several states in r²SCAN, and a calculation can end in one that is up to 0.1 eV per atom above the lowest, with another gap and another ranking of the magnetic orders.", "r²SCAN puts the filled 5f levels of protactinium too high and the empty ones too low, which can close a gap.", "r²SCAN can give a metal moments that are too large, or that the real one lacks, and can choose the wrong order."], "caution": "The crystal's structure or ground state is in some doubt; see the notes after the results.", "structure": {"cell": {"a": 6.947, "b": 12.033, "c": 7.326, "beta": 108.48}, "sites": [["Na", "2a", 0, 0, 0], ["Na", "4g", 0, 0.3356, 0], ["Sc", "4h", 0, 0.1673, 0.5], ["Pa", "2d", 0, 0.5, 0.5], ["Se", "4i", 0.2298, 0, 0.7266], ["Se", "8j", 0.2487, 0.3273, 0.7268]], "relaxed_in": "r²SCAN", "starting_structure": "a calculated one from the Alexandria database"}, "values": {"band_gap_eV": 0.0}, "ground_state": {"method": "r²SCAN", "program": "dft", "energy_above_hull_meV_per_atom": 23, "band_gap_eV": 0.0, "band_gap_with_spin_orbit_eV": 0.0, "magnetic_order": "antiferromagnetic"}, "notes_on_the_results": {"notes": ["The remaining notes are on the crystal's structure and ground state.", "The ground state's moments on protactinium are the spins alone, without the orbital moments that spin–orbit coupling brings. The real moments on protactinium, and their order, may be quite different, or they may vanish."]}, "run_times": {"this_property": ["HSE06 single point with band energies, 2 runs (24 atoms, 30 k-points, bands at 9 k-points, spin-polarised): 22 to 47 min each on 32 vCPUs (Intel Xeon).", "PBEsol+U single point, 3 runs (24 atoms, 9 k-points, spin-polarised): 39 s to 11 min each on 4 vCPUs (Intel Xeon), summing to 17 min.", "PBEsol+U search for the lowest filling of the orbitals (24 atoms, 9 k-points, spin-polarised, light settings): 2.6 min on 4 vCPUs (Intel Xeon).", "Together these used 38 vCPU-hours."]}}